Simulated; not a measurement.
{"formula": "Ru2Sb2O7", "space_group": "Fd-3m", "property": "band gap under pressure", "method": {"name": "r²SCAN, from cells of slightly less and more volume with the shape and atoms relaxed, at 0 K", "program": "dft", "known_error": "In our tests of r²SCAN on nine mostly stiff crystals without moments, the gap's dE/d ln V was on average 1.0 eV from the measured one and its dE/dP 7 meV per GPa, though a soft crystal's error per GPa can be many times that."}, "notes": ["The slopes leave out spin–orbit coupling, which can change them."], "caution": "Some of these results are doubtful; see the notes after them.", "structure": {"origin_choice": 2, "cell": {"a": 10.075}, "sites": [["Ru", "16c", 0, 0, 0], ["Sb", "16d", 0.5, 0.5, 0.5], ["O", "8b", 0.375, 0.375, 0.375], ["O", "48f", 0.3368, 0.125, 0.125]], "relaxed_in": "r²SCAN", "starting_structure": "a guess, made by putting other elements into another crystal's structure, and relaxing or resizing it with learned potentials"}, "values": {"gap_slope_with_pressure_meV_per_GPa": -5.9, "gap_slope_with_log_volume_eV": 1.07, "least_direct_gap_slope_with_log_volume_eV": 0.33, "hydrostatic_bulk_modulus_GPa": 181}, "ground_state": {"method": "r²SCAN", "program": "dft", "energy_above_hull_meV_per_atom": 147, "band_gap_eV": 0.4, "band_gap_with_spin_orbit_eV": 0.35, "magnetic_order": "none"}, "notes_on_the_results": {"notes": ["With 1% less and more volume (steps of 0.01 in ln V), and the shape and atoms relaxed, the pressure changes by +1.84 and −1.77 GPa, which is a bulk modulus of 181 GPa.", "The r²SCAN gap changes by −11 meV when squeezed and by +10 meV when stretched, so dE/d ln V is 1.07 eV and dE/dP is −5.9 meV per GPa.", "The least direct gap changes by −3 meV when squeezed and by +4 meV when stretched, so its dE/d ln V is 0.33 eV and its dE/dP is −1.8 meV per GPa.", "A slope of under 1 eV in the volume is within the method's error, so even its sign is unsure.", "The remaining notes are on the crystal's structure and ground state.", "In r²SCAN, a gap as narrow as this crystal's is often half the real one, or less."]}, "run_times": {"this_property": ["r²SCAN relaxation in a fixed cell, 3 runs (22 atoms, 6×6×6 k-mesh, 3 steps): 6 to 12 s each on 16 vCPUs (AMD EPYC), summing to 29 s.", "r²SCAN single point with band energies, 3 runs (22 atoms, 5×5×5 k-mesh, bands at 10 k-points): 12 s each on 4 vCPUs (Intel Xeon), summing to 36 s.", "Together these used 10 vCPU-minutes."]}}